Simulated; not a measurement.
{"formula": "Ba5(BO3)3F", "space_group": "Pnma", "property": "relaxed structure and ground state", "method": {"name": "AM05", "program": "VASP 6.6.1", "in_general": "The crystal is relaxed with density functional theory in VASP, a plane-wave PAW code, using AM05, a GGA functional, with spin. DFT starts from a learned potential's guess (PET-MAD or PET-OMat) where that lies near the starting structure, and from the starting structure too where the guess goes far. A few collinear magnetic orders are tried wherever a moment survives, and the relaxation keeps the starting symmetry unless such an order lowers it. All this is at 0 K, for perfectly ordered crystals, without zero-point energy, spin–orbit coupling, a Hubbard U or long-range dispersion forces. VASP gives the energies, forces and stresses, and our own optimiser moves the atoms and the cell, with the stress corrected for the finite cutoff."}, "structure": {"cell": {"a": 7.66, "b": 14.823, "c": 10.257}, "sites": [["Ba", "4c", 0.2137, 0.25, 0.0199], ["Ba", "8d", 0.0238, 0.6111, 0.2546], ["Ba", "8d", 0.2548, 0.1186, 0.3751], ["B", "4c", 0.2242, 0.25, 0.6144], ["B", "8d", 0.1982, 0.0404, 0.0614], ["O", "4c", 0.0704, 0.25, 0.5443], ["O", "4c", 0.2214, 0.25, 0.7504], ["O", "4c", 0.3839, 0.25, 0.5511], ["O", "8d", 0.0954, 0.091, 0.1456], ["O", "8d", 0.2254, 0.0388, 0.606], ["O", "8d", 0.2243, 0.068, 0.9331], ["F", "4c", 0.3801, 0.25, 0.2366]], "relaxed_in": "AM05", "starting_structure": "a measured one from the Crystallography Open Database", "before_relaxation": {"space_group": "Pnma", "cell": {"a": 7.608, "b": 14.83, "c": 10.287}, "sites": [["Ba", "4c", 0.2123, 0.25, 0.0207], ["Ba", "8d", 0.0262, 0.6101, 0.2517], ["Ba", "8d", 0.2441, 0.1195, 0.3737], ["B", "4c", 0.2194, 0.25, 0.6147], ["B", "8d", 0.1996, 0.0407, 0.0597], ["O", "4c", 0.0654, 0.25, 0.5461], ["O", "4c", 0.2187, 0.25, 0.7494], ["O", "4c", 0.3794, 0.25, 0.5507], ["O", "8d", 0.0919, 0.0884, 0.1428], ["O", "8d", 0.2193, 0.0373, 0.6052], ["O", "8d", 0.2265, 0.0685, 0.9336], ["F", "4c", 0.3984, 0.25, 0.2351]]}}, "values": {"volume_Å3_per_atom": 16.17, "density_g_per_cm3": 5.03, "band_gap_eV": 4.19, "least_direct_gap_eV": 4.19, "magnetic_order": "none"}, "measured": ["Measured at an unlisted temperature: a = 7.608 Å, b = 14.830 Å and c = 10.287 Å (Rashchenko et al., Journal of Applied Crystallography, 2013; COD 2300387). The relaxed volume is 0.3% larger. In the measured cell, the relaxed fractional coordinates put every atom within 0.14 Å of its measured place. One Ba atom's nearest F in the measured crystal lies at 2.68 Å, and in the relaxed one those two lie 2.59 Å apart. Either the calculation or the measurement may be at fault, since published coordinates are often much less sure than the cell."], "notes_on_the_results": {"notes": ["Relaxed Ba₅(BO₃)₃F: space group Pnma, 72 atoms in the primitive cell, 16.17 Å³ per atom, 5.03 g/cm³", "Neighbours: Ba1 has 1 F at 2.56 Å and 7 O at 2.63 to 2.84 Å. Ba2 has 9 O at 2.61 to 3.24 Å. Ba3 has 1 F at 2.59 Å and 6 O at 2.65 to 2.97 Å [1 more O at 3.62 Å]. B1 and B2 have 3 O at 1.38 to 1.40 Å. O1, O2 and O3 have 1 B at 1.38 to 1.40 Å and 5 Ba at 2.63 to 3.02 Å. O4 has 1 B at 1.39 Å and 4 Ba (3 at 2.65 to 2.84 and 1 at 3.24 Å). O5 has 1 B at 1.39 Å and 3 Ba (1 at 2.61, 1 at 2.66 and 1 at 2.68 Å). O6 has 1 B at 1.39 Å and 4 Ba at 2.74 to 2.84 Å. F has 3 Ba (1 at 2.56 and 2 at 2.59 Å). The shortest Ba–B distance is 3.06 Å and Ba–Ba 3.83 Å.", "Elemental O couldn't be calculated in AM05, so there is no formation energy.", "Elemental F couldn't be calculated in AM05, so there is no formation energy.", "Magnetism: no moments survive from a start with parallel spins.", "Band gap (AM05): 4.19 eV, direct, at Γ."]}, "run_times": {"this_calculation": ["The learned potential PET-MAD, first guess at the structure, which DFT may not use (72 atoms): 19 s on 4 vCPUs (AMD EPYC).", "VASP, AM05 single point, 2 runs (72 atoms): 10 min (4 k-points, spin-polarised, light settings) and 18 min (16 k-points) on 32 vCPUs.", "The learned potential PET-OMat, finite-difference Hessian to precondition DFT's relaxation (72 atoms): 19 s on 4 vCPUs (AMD EPYC).", "VASP, AM05 relaxation (72 atoms, 4 k-points, 5 steps): 45 min on 32 vCPUs (AMD EPYC).", "VASP, AM05 single point with band energies (72 atoms, 12 k-points, bands at 32 k-points): 40 min on 32 vCPUs (Intel Xeon).", "Together these used 60 vCPU-hours."]}}